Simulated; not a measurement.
{"formula": "TiMoAs2", "space_group": "P-3m1", "property": "relaxed structure and formation energy", "method": {"name": "r²SCAN", "program": "dft", "known_error": "On compounds other than oxides and halides in our tests, it missed measured formation enthalpies by 0.06 eV per atom and volumes by 1.6% on average. Its competing phases and elements may have used any of our builds. Put on one zero, their energies agreed within 0.13 meV per atom in nine of ten, but about one magnetic run in fifty ended in another state."}, "notes": ["A learned potential took the relaxation's first steps, and DFT finished it. No distortion of lower symmetry was looked for, except any that an order of spins or orbitals brings, so the crystal may be unstable against one.", "The hull is built from a list of measured and predicted phases of these elements, in the same method. Most of those were relaxed by a learned potential and then loosely by DFT, which in a few left the potential's cell as it was.", "In our tests the cohesive energies of 22 transition metals missed by 0.4 eV per atom on average, and a compound carries its elements' errors in proportion.", "The states at the Fermi level are averaged over about 0.1 eV.", "The formation energy is relative to ω-Ti (lower in r²SCAN than its usual form), bcc Mo and black As (not its usual form)."], "values": {"formation_energy_eV_per_atom": -0.604, "energy_above_hull_meV_per_atom": 81, "cohesive_energy_eV_per_atom": 4.62, "band_gap_eV": 0.0, "states_at_fermi_level_per_eV_per_atom": 0.46, "unenhanced_sommerfeld_coefficient_mJ_per_K2_per_mol_of_atoms": 1.09, "density_g_per_cm3": 7.4, "volume_Å3_per_atom": 16.46, "magnetic_order": "none", "dimensions_of_bonding": 3, "is_polar": false, "nearest_neighbours_Å": {"Mo–As": 2.57, "Ti–As": 2.57}, "neighbours": {"Ti": "6 As at 2.57 Å, 6 Ti at 3.36 Å and 2 Mo at 3.38 Å [TiAs₆ octahedron, angles 81 to 99°]", "Mo": "6 As at 2.57 Å, 6 Mo at 3.36 Å and 2 Ti at 3.38 Å [MoAs₆ octahedron, angles 82 to 98°]", "As": "3 Mo at 2.57 Å and 3 Ti at 2.57 Å"}, "lowest_mixture_of_other_formulas": [{"formula": "TiAs", "space_group": "P6_3/mmc", "share_of_atoms": 0.5, "formation_energy_eV_per_atom": -1.06, "structure_is_from": "the Materials Project"}, {"formula": "Mo5As4", "space_group": "I4/m", "share_of_atoms": 0.321, "formation_energy_eV_per_atom": -0.315, "structure_is_from": "the Materials Project"}, {"formula": "Mo2As3", "space_group": "C2/m", "share_of_atoms": 0.179, "formation_energy_eV_per_atom": -0.299, "structure_is_from": "the Materials Project"}], "energy_above_that_mixture_meV_per_atom": 81}, "structure": {"cell": {"a": 3.356, "c": 6.753}, "sites": [["Ti", "1a", 0, 0, 0], ["Mo", "1b", 0, 0, 0.5], ["As", "2d", "1/3", "2/3", 0.2508]], "relaxed_in": "r²SCAN", "before_relaxation": {"source": "a calculated one from the Alexandria database", "space_group": "P-3m1", "cell": {"a": 3.343, "c": 6.861}, "sites": [["Ti", "1a", 0, 0, 0], ["Mo", "1b", 0, 0, 0.5], ["As", "2d", "1/3", "2/3", 0.2508]]}}, "notes_on_the_results": {"notes": ["Through its 6 As, Ti shares faces with 2 Mo, edges with 6 Ti, and corners with 12 Mo. Through its 6 As, Mo shares faces with 2 Ti, edges with 6 Mo, and corners with 12 Ti.", "Another structure of this formula, one from the Materials Project in space group Pmc2_1, lies 56 meV per atom below the crystal. That structure has a formation energy of −0.660 eV per atom and 16.7 Å³ per atom, and is listed with 8 atoms in its primitive cell. On its own mesh of k-points, that structure's gap is zero in r²SCAN.", "The relaxed crystal is itself among the listed phases, one built by analogy with a form of TiCrAs₂.", "No lower state came from starting with parallel or opposed spins."]}, "run_times": {"relaxation_and_ground_state": ["The learned potential PET-MAD, first guess at the structure, which DFT may not use (4 atoms): 12 s on 4 vCPUs (AMD EPYC).", "r²SCAN single point, 6 runs: from 9 s (4 atoms, 576 k-points, spin-polarised, light settings) to 22 s (8 atoms, 288 k-points, spin-polarised, light settings) on 4 vCPUs (Intel Xeon), summing to 86 s.", "r²SCAN single point, 2 runs (8 atoms, 288 k-points, spin-polarised, light settings): 11 to 13 s each on 16 vCPUs (Intel Xeon).", "r²SCAN relaxation (4 atoms, 726 k-points, 4 steps): 20 s on 4 vCPUs (Intel Xeon).", "r²SCAN relaxation (4 atoms, 4,000 k-points, 4 steps): 13 s on 16 vCPUs (Intel Xeon).", "r²SCAN single point with band energies (4 atoms, 864 k-points, bands at 348 k-points): 28 s on 4 vCPUs (Intel Xeon).", "Together these used 20 vCPU-minutes."]}}